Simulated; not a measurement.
{"formula": "Ti2Fe2CoRhAl2", "space_group": "P-4m2", "property": "elastic stiffness", "method": {"name": "r²SCAN, from the stresses under strains of about 1% with the atoms relaxed, at 0 K", "program": "dft", "known_error": "In our tests of r²SCAN on semiconductors and insulators without moments, the bulk modulus was typically 6% from the measured one (167 crystals), and the shear modulus 4%, mostly too high (57). The strained cells have tetrahedra with Blöchl's correction."}, "notes": ["The constants are the independent ones, in Voigt's notation, with x along a and y in the plane of a and b.", "The first three moduli are a polycrystal's, as Hill's means of Reuss's and Voigt's bounds, and they give the sound speeds and the Debye temperature. The hydrostatic bulk modulus is a single crystal's, in the limit of zero pressure. The minimum conductivity is Cahill's estimate of what vibrations alone would carry in the same solid fully disordered, at high temperature, and isn't the crystal's.", "An elastically stable crystal can still have unstable vibrations.", "The remaining notes are on the crystal's structure and ground state.", "r²SCAN puts the magnetic metals Cr, Fe and Co too low in energy beside many of their compounds, so one that has been made can seem unstable, most of all where that element is among its competing phases.", "In an intermetallic compound, boride, carbide or silicide of a transition metal, the gap in r²SCAN can be too wide as well as too narrow."], "structure": {"cell": {"a": 4.133, "c": 5.851}, "sites": [["Ti", "2g", 0, 0.5, 0.2433], ["Fe", "1a", 0, 0, 0], ["Fe", "1c", 0.5, 0.5, 0.5], ["Co", "1b", 0.5, 0.5, 0], ["Rh", "1d", 0, 0, 0.5], ["Al", "2g", 0, 0.5, 0.7539]], "relaxed_in": "r²SCAN", "starting_structure": "a calculated one from the Open Quantum Materials Database"}, "values": {"bulk_modulus_GPa": 209, "shear_modulus_GPa": 142, "young_modulus_GPa": 347, "poisson_ratio": 0.22, "elastically_stable": true, "elastic_constants_GPa": {"C11": 397, "C12": 114, "C13": 115, "C33": 400, "C44": 142, "C66": 142}, "density_g_per_cm3": 7.03, "hydrostatic_bulk_modulus_GPa": 209, "bulk_modulus_bounds_GPa": [209, 209], "shear_modulus_bounds_GPa": [142, 142], "universal_anisotropy_index": 0.0, "bulk_over_shear_modulus": 1.47, "young_moduli_along_x_y_z_GPa": [347, 347, 348], "linear_compressibilities_along_x_y_z_per_TPa": [1.6, 1.6, 1.58], "longitudinal_sound_speed_km_per_s": 7.53, "transverse_sound_speed_km_per_s": 4.49, "mean_sound_speed_km_per_s": 4.97, "debye_temperature_K": 638, "minimum_lattice_thermal_conductivity_W_per_m_K": 1.7}, "ground_state": {"method": "r²SCAN", "program": "dft", "energy_above_hull_meV_per_atom": 8, "magnetic_order": "none"}, "run_times": {"this_property": ["r²SCAN relaxation in a fixed cell for the elastic constants, 4 runs (8 atoms, 3,072 k-points): from 28 s to 76 s (both of those: 3 steps) on 16 vCPUs (AMD EPYC), summing to 3.4 min."]}}